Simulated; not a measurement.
{"formula": "TaRu2P", "space_group": "Cmcm", "property": "electric field gradients and quadrupole couplings", "method": {"name": "r²SCAN", "program": "dft", "known_error": "In our tests on 74 crystals, 83 quadrupole couplings of various elements lay typically 10% from the measured ones, and within 25% four times in five, though small ones can be far off."}, "notes": ["The gradients are for atoms at rest. Vzz is the tensor's principal value of largest size. A coupling is the size of eQVzz/h, for the isotope's tabulated quadrupole moment Q (Stone, IAEA, INDC(NDS)-0833, 2021).", "Spin–orbit coupling is left out, which can move the gradients at and beside Ta. In our tests it moved some heavy elements' by next to nothing, and Bi's in Bi₂Se₃ by over half."], "caution": "Some of these results are doubtful; see the notes after them.", "structure": {"cell": {"a": 3.706, "b": 9.095, "c": 6.683}, "sites": [["Ta", "4c", 0, 0.0561, 0.25], ["Ru", "8f", 0, 0.3599, 0.0433], ["P", "4c", 0, 0.7749, 0.25]], "relaxed_in": "r²SCAN", "starting_structure": "a calculated one from the Alexandria database"}, "values": {"sites": {"Ta": {"Vzz_1e21_V_per_m2": -3.61, "asymmetry": 0.92, "isotope": "181Ta", "quadrupole_coupling_size_MHz": 277, "highest_NQR_line_MHz": 54.0}, "Ru": {"Vzz_1e21_V_per_m2": -3.8, "asymmetry": 0.26, "Vzz_axis": "at 13° to its shortest bond (to P)", "isotope": "101Ru", "quadrupole_coupling_size_MHz": 42.3, "highest_NQR_line_MHz": 12.5}, "P": {"Vzz_1e21_V_per_m2": -0.97, "asymmetry": 0.94}}}, "ground_state": {"method": "r²SCAN", "program": "dft", "energy_above_hull_meV_per_atom": 54, "magnetic_order": "none"}, "notes_on_the_results": {"notes": ["By Löwdin's projections, Ru's d orbitals hold 7.39 electrons, and dxy + dx²−y² − (dxz + dyz)/2 − dz² is 0.00, with z along the axis of Vzz. These counts move charge from anions to cations, so they compare only between sites with like neighbours, and to about 0.03 electron. A positive imbalance makes Vzz more positive, but uneven p orbitals, which aren't counted, often outweigh it.", "At Ta and P, a coarser mesh of k-points may change the gradient by up to a quarter, or by 0.04 × 10²¹ V/m² where it is small.", "Where the asymmetry is near 1, Vzz's sign and axis say little.", "The remaining notes are on the crystal's structure and ground state.", "The crystal lies 54 meV per atom above another structure of this formula, one built by analogy with a form of TaNi₂P, in space group Pnma."]}, "run_times": {"this_property": ["r²SCAN single point with electric field gradients, 2 runs (8 atoms): 13 s (1,728 k-points) and 18 s (3,456 k-points) on 16 vCPUs.", "r²SCAN single point (8 atoms, 800 k-points): 27 s on 4 vCPUs (AMD EPYC).", "Together these used 10 vCPU-minutes."]}}